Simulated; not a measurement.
{"film": "amorphous InGaZnO₄ of low density (5.24 g/cm³)", "defect": "one added H", "method": "Plane-wave PAW DFT in VASP 6.6.1, with the potentials In_d, Ga_d_GW, Zn, O and H, at 450 eV, in a periodic amorphous cell of about 72 metal atoms, made self-consistent at the one k-point (¼, ¼, ¼). Each run begins with a rough one in PBEsol, which in a charged cell gives a BRMIX warning, as it starts from neutral atoms. Every run is a single point at a structure that r²SCAN relaxed in our DFT code, in a cell that a learned potential had quenched. A defect's structure is a minimum from a search about one site. It needn't be the lowest there, nor its charge the stable one. The cell has one defect for about 100 O, and a uniform background cancels any charge. Its O are matched to the perfect film's by the least movement, which also names any vacant site, and a distance from the defect is from the nearest of that site and its H. r²SCAN and LAK are meta-GGAs, and HSE06 is a screened hybrid. A quadrupole coupling, as NMR sees it, is C_Q = eQV_zz/h, where V_zz is the largest principal value in size of the electric field gradient at the nucleus, with the atoms at rest and no spin. η is that tensor's asymmetry, from 0 to 1, and near 1 the sign of C_Q means little. Q is 2.85783 for ²H, −25.58 for ¹⁷O, 772 for ¹¹⁵In, 107 for ⁷¹Ga and 122 for ⁶⁷Zn, in mb (Pyykkö, Mol. Phys. 116, 1328, 2018), the last good to 8%. The cores are frozen, so their polarisation is left out. The atoms described are any H, any hydroxyl's O, the nearest metal to any H on metal and, where electrons are trapped, the nearby metal or pair of metals whose spheres gain most s electrons in r²SCAN. Beside an H, those must also match the metals that hold the electrons in our DFT code. If that leaves no O or no metal, the most changed one is added, which is that within 4 Å whose 1s level the defect moves most, up or down. In, Ga and Zn count as bonded to O within 2.65, 2.35 and 2.5 Å, and to H within 2.45, 2.2 and 2.25, and H to O within 1.3.", "film's_making": "The film is modelled by 8 cubic, periodic and stoichiometric cells of 168 atoms, with no surface and no hydrogen of their own. A learned potential cooled each from a melt, at 10 K/ps from 1,900 to 700 K, in a swollen box that it then released, which left it less dense, with wider voids. r²SCAN relaxed the cells to zero pressure, though a cube keeps a shear stress of about 1 GPa, and aged them: it put a vacancy (neutral, and +2) or a proton at each O, or a hydride beside each metal atom, relaxed, undid that and relaxed again, and kept any form that was over 0.04 eV lower with no O–O or metal–metal bond. A wider search can still find lower ones. A sputtered or ALD film isn't made so, and its structure may differ.", "known_errors": "Against PySCF's r²SCAN with all electrons in 11 small molecules, the gradients at In, Ga and Zn were on average 10 to 12% too small with the usual potentials, and 2 to 4% with semicore ones, which free the next s and p shells. With either they were about 4% too small at O, and 3% too large at H. In four cells of amorphous InGaZnO₄, semicore potentials raised In's by 10%, Ga's by 9% and Zn's by 4%. No value here is corrected for that. In five defects' cells with the usual potentials, a cutoff of 600 eV or four k-points moved an element's in r²SCAN by under 1% on average. No larger cell was tried, and no second code has repeated a film.", "lab_check": "Against seven measured couplings of Zn, Ga and O in crystalline oxides and hydroxides, r²SCAN's median miss was 20%, which misses our bar of 15%, LAK's 20% and HSE06's 18%. r²SCAN's were 20 to 26% too small at three Ga, 43% at the one Zn, and up to 17% too large at three O. With semicore potentials, which we tried afterwards, its median miss was 18%. We found none at In or H, or in a film.", "series": "Quadrupole couplings: added H atoms in amorphous InGaZnO₄ of low density (5.24 g/cm³)", "cell": {"name": "cell 7, site 142", "atoms_with_no_defect": "In24 Ga24 Zn24 O96", "side_Å": 13.43, "film's_density_g/cm³": 5.24}, "charge": "−1", "hydrogen_is": "a hydroxyl", "atoms_within_4_Å_of_the_defect_or_described_below,_by_their_numbers_in_this_cell,_xyz_in_Å": "H 168: 0.00 0.00 0.00; O 144: -0.13 -0.96 0.01; O 142: -0.51 2.05 0.76; O 157: 2.23 0.23 -1.12; O 78: 1.50 0.15 2.08; Ga 41: -0.04 1.11 2.32; In 4: -2.02 -1.43 0.98; In 16: 1.42 -1.63 -1.68; In 1: 1.13 -1.89 1.85; O 86: -1.33 -0.22 2.58; Zn 64: 2.77 0.75 0.73; Zn 58: -2.39 1.77 -0.04; Ga 37: 0.71 3.11 -0.24; O 138: -3.24 0.16 0.30; Ga 32: 1.64 1.16 -2.56; O 164: 0.70 2.63 -2.02; O 110: 1.76 -2.96 0.15; O 145: 0.97 -0.32 -3.44; O 146: -0.28 -2.74 -2.37; O 91: 2.41 2.73 0.32; In 7: -3.63 -3.32 -0.02", "about_this_form": ["Its H is bonded as at charge +1, and metals nearby trap the two further electrons. Except in Ga-rich films with no In, such forms nearly always lie over their site's form at +1 in HSE06, even with the Fermi level at the conduction edge.", "The film doesn't go back once this defect is undone, so its changes include a lasting rearrangement."], "nuclei": [{"nucleus": "²H of atom 168", "is": "a hydroxyl's H", "neighbours_(and_how_many_O_each_metal_has)": "nearest O at 0.969 and 2.25 Å; its O has In at 2.18 Å (3 O), In at 2.38 Å (6 O), In at 2.42 Å (5 O)", "C_Q_MHz": {"r²SCAN": 0.289, "LAK": 0.289, "HSE06": 0.291}, "η": {"r²SCAN": 0.04, "LAK": 0.04, "HSE06": 0.04}}, {"nucleus": "¹⁷O of atom 144", "is": "a hydroxyl's O", "neighbours_(and_how_many_O_each_metal_has)": "In at 2.18 Å (3 O), In at 2.38 Å (6 O), In at 2.42 Å (5 O); H at 0.969 Å", "from_the_defect_Å": 0.97, "in_the_perfect_film": "Zn at 1.97 Å (4 O), In at 2.05 Å (5 O), In at 2.06 Å (5 O)", "moved_from_there_Å": 2.68, "in_the_perfect_film_in_r²SCAN": {"C_Q_MHz": 2.95, "η": 0.63}, "C_Q_MHz": {"r²SCAN": -6.47, "LAK": -6.77, "HSE06": -6.46}, "η": {"r²SCAN": 0.51, "LAK": 0.43, "HSE06": 0.54}}, {"nucleus": "¹¹⁵In of atom 4", "is": "a metal with a share of the trapped electrons", "neighbours": "O at 2.11, 2.12 and 2.18 Å; nearest metal In at 2.67 Å", "from_the_defect_Å": 2.66, "in_the_perfect_film": "O at 2.06, 2.10, 2.11, 2.13 and 2.25 Å; nearest metal Ga at 2.86 Å", "moved_from_there_Å": 1.06, "s_electrons_gained_in_r²SCAN": 0.16, "in_the_perfect_film_in_r²SCAN": {"C_Q_MHz": 184, "η": 0.77}, "C_Q_MHz": {"r²SCAN": -374, "LAK": -384, "HSE06": -397}, "η": {"r²SCAN": 0.63, "LAK": 0.6, "HSE06": 0.62}}, {"nucleus": "¹¹⁵In of atom 7", "is": "a metal with a share of the trapped electrons", "neighbours": "O at 2.10, 2.12, 2.16 and 2.27 Å; nearest metal In at 2.67 Å", "from_the_defect_Å": 4.92, "in_the_perfect_film": "O at 2.05, 2.07, 2.12, 2.17 and 2.18 Å; nearest metal Zn at 2.85 Å", "moved_from_there_Å": 0.21, "s_electrons_gained_in_r²SCAN": 0.07, "in_the_perfect_film_in_r²SCAN": {"C_Q_MHz": -197, "η": 0.64}, "C_Q_MHz": {"r²SCAN": -227, "LAK": -223, "HSE06": -236}, "η": {"r²SCAN": 0.3, "LAK": 0.34, "HSE06": 0.33}}], "other_atoms_within_4_Å": {"columns": "the atom (and its neighbours), its distance from the defect in Å, C_Q in MHz in the perfect film in r²SCAN, the same here in r²SCAN, LAK and HSE06, and η here in r²SCAN", "rows": ["O 142 (Ga2Zn2) 2.25 3.12 3.11 2.90 3.22 0.66", "O 157 (InGaZn) 2.51 4.33 4.29 3.95 4.52 0.18", "O 78 (InGaZn) 2.56 4.84 4.59 4.31 4.74 0.66", "Ga 41 (4 O) 2.57 -13.8 -14.0 -13.9 -14.5 0.27", "In 16 (6 O, was 5 O) 2.73 222 167 166 178 0.99", "In 1 (5 O, was 4 O) 2.88 -350 243 243 257 0.99", "O 86 (InGa2) 2.91 4.81 5.28 4.93 5.49 0.23", "Zn 64 (5 O) 2.97 9.4 9.7 9.9 9.5 0.53", "Zn 58 (4 O) 2.98 27.9 -28.5 -28.6 -29.9 0.79", "Ga 37 (4 O) 3.20 -16.1 -14.6 -14.5 -15.1 0.81", "O 138 (InGaZn) 3.25 5.17 5.04 4.60 5.28 0.31", "Ga 32 (4 O) 3.26 16.2 13.2 13.2 13.8 0.72", "O 164 (Ga2Zn) 3.39 5.19 5.25 4.88 5.45 0.67", "O 110 (In3Zn) 3.45 3.10 -3.06 -2.89 -3.13 0.78", "O 145 (In2GaZn) 3.59 -1.98 -2.15 -1.95 -2.27 0.77", "O 146 (In2Zn2) 3.64 6.05 6.27 5.73 6.58 0.44", "O 91 (InGaZn) 3.66 -5.37 -5.43 -5.10 -5.68 0.76"]}, "run_times": ["r²SCAN ground state, with core levels and field gradients, in VASP, 2 runs (168 to 169 atoms): 525 to 754 s each on 16 vCPUs (AMD EPYC, Intel Xeon).", "LAK ground state, with core levels and field gradients, in VASP (169 atoms): 1,137 s on 16 vCPUs (AMD EPYC).", "HSE06 ground state, with core levels and field gradients, in VASP (169 atoms): 4,476 s on 16 vCPUs (AMD EPYC)."]}